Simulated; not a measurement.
{"material": "amorphous Hf₀.₈Ba₀.₂O₁.₈ on 4H-SiC", "family": "amorphous insulators on GaN and silicon carbide", "design": {"channel": "4H-SiC", "host": "Hf", "guest": "Ba", "share": 0.2, "nitrogen": 0}, "what": "one periodic stack of amorphous Hf₀.₈Ba₀.₂O₁.₈ and 4H-SiC(0001), with two interfaces", "formula": "Ba7Hf28C120H24O75Si120", "method": "Quenched from the melt with the learned potential PET-MAD, and partly relaxed in r²SCAN with the channel's inner planes held. The barriers use this stack's line-up, HSE06 edges for the channel, and dielectric-dependent PBE0 edges for the vibrating glass. The channel is two mirrored halves, whose backs are capped with hydrogen and face each other across a gap.", "check_against_measurements": {"summary": "Barriers for holes were compared with 18 photoemission values from three groups, mostly of simple oxides on GaN. A change of insulator within one group's values was 0.63 eV off, against 1.03 eV for predicting no change, but among the metal oxides alone it was hardly better than predicting no change. Barriers for electrons failed the same check (1.6 eV off, no better than no change), and oxynitrides, the interface's own dipole and the other properties are unchecked.", "properties": {"barrier for holes": {"bar": "missed, with an error in a change of 0.63 eV, where 0.5 was allowed and predicting no change gives 1.03", "least_change_taken_as_resolved": "0.65 eV"}}, "failed": {"barrier for electrons": "an error in a change of 1.63 eV, against a bar of 0.50 and 1.60 for predicting no change"}}, "known_limit": "Against 12 measured cases on GaN and SiC, ten of this method's conduction edges were within about 0.8 eV, as often high as low. MgO's was about 3 eV too low, and that of an oxide of Al and Ti 1.5 eV too high. So a change in the barrier for electrons between insulators was no better than predicting none.", "caveats": ["By our own rule, a cell is partly crystallised if its cations' strongest Bragg peak is over half a perfect crystal's. Glassy ones have 0.15 to 0.4 of it, and some lie between.", "The hybrid's gaps of these glasses can miss those of real films by about 2 eV either way. Silica's is 9.9 eV against a measured 8.9 (Afanas'ev and Stesmans, 2000), and MgO's barriers on GaN are 2.3 eV for holes and 0.1 for electrons, against a measured 1.2 and 2.8 (Supardan and colleagues, 2019)."], "against_photoemission": "This very pair wasn't compared. In the check's HfO₂ on 4H-SiC, the insulator's conduction edge over the channel's valence edge is 0.23 eV above one group's measured value, and the barrier for holes is 0.57 eV above one group's measured value. This design may miss by another amount.", "quench_ps": 13.8, "partly_crystallised": false, "strongest_bragg_peak_of_the_cations": 0.215, "barriers_ev": {"electrons": 0.264, "holes": 2.756}, "r2scan_gap_at_one_k_point_ev": 2.635, "largest_force_left_ev_angstrom": 0.1, "structure_from_learned_potential": {"lattice_angstrom": [[9.228, 5.328, 0.0], [-9.228, 5.328, 0.0], [0.0, 0.0, 46.129]], "sites_fractional": [["Si", 0.0021, 0.5042, 0.5939], ["Si", 0.1716, 0.8369, 0.5943], ["Si", 0.9987, 0.0015, 0.595], ["Si", 0.1663, 0.3353, 0.5948], ["Si", 0.3356, 0.6707, 0.5938], ["Si", 0.334, 0.168, 0.5941], ["Si", 0.5016, 0.5, 0.5935], ["Si", 0.667, 0.8333, 0.5939], ["Si", 0.5037, 0.0018, 0.5946], ["Si", 0.6628, 0.33, 0.5951], ["Si", 0.8328, 0.6686, 0.5945], ["Si", 0.8357, 0.1682, 0.5949], ["C", 0.1693, 0.6704, 0.5803], ["C", 0.3365, 0.003, 0.5808], ["C", 0.1656, 0.168, 0.5814], ["C", 0.333, 0.5014, 0.5813], ["C", 0.5012, 0.8343, 0.5804], ["C", 0.4983, 0.3327, 0.58], ["C", 0.6668, 0.6668, 0.5801], ["C", 0.8345, 0.0009, 0.5807], ["C", 0.6692, 0.1667, 0.5809], ["C", 0.8329, 0.501, 0.5814], ["C", 0.0025, 0.8363, 0.5816], ["C", 0.0017, 0.3359, 0.5808], ["Si", 0.1672, 0.6675, 0.5395], ["Si", 0.3341, 0.0008, 0.5397], ["Si", 0.1661, 0.1669, 0.5399], ["Si", 0.3329, 0.5, 0.5398], ["Si", 0.5001, 0.8335, 0.5396], ["Si", 0.4997, 0.3329, 0.5395], ["Si", 0.6667, 0.6664, 0.5395], ["Si", 0.8336, 0.0002, 0.5397], ["Si", 0.6672, 0.1666, 0.54], ["Si", 0.8329, 0.5, 0.5401], ["Si", 0.0004, 0.834, 0.54], ["Si", 0.0002, 0.3336, 0.5398], ["C", 0.1667, 0.5, 0.526], ["C", 0.3333, 0.8333, 0.526], ["C", 0.1667, 1.0, 0.526], ["C", 0.3333, 0.3333, 0.526], ["C", 0.5, 0.6667, 0.526], ["C", 0.5, 0.1667, 0.526], ["C", 0.6667, 0.5, 0.526], ["C", 0.8333, 0.8333, 0.526], ["C", 0.6667, 1.0, 0.526], ["C", 0.8333, 0.3333, 0.526], ["C", 0.0, 0.6667, 0.526], ["C", 0.0, 0.1667, 0.526], ["Si", 0.1667, 0.5, 0.4849], ["Si", 0.3333, 0.8333, 0.4849], ["Si", 0.1667, 1.0, 0.4849], ["Si", 0.3333, 0.3333, 0.4849], ["Si", 0.5, 0.6667, 0.4849], ["Si", 0.5, 0.1667, 0.4849], ["Si", 0.6667, 0.5, 0.4849], ["Si", 0.8333, 0.8333, 0.4849], ["Si", 0.6667, 1.0, 0.4849], ["Si", 0.8333, 0.3333, 0.4849], ["Si", 0.0, 0.6667, 0.4849], ["Si", 0.0, 0.1667, 0.4849], ["C", 0.1667, 0.6667, 0.4712], ["C", 0.3333, 0.0, 0.4712], ["C", 0.1667, 0.1667, 0.4712], ["C", 0.3333, 0.5, 0.4712], ["C", 0.5, 0.8333, 0.4712], ["C", 0.5, 0.3333, 0.4712], ["C", 0.6667, 0.6667, 0.4712], ["C", 0.8333, 0.0, 0.4712], ["C", 0.6667, 0.1667, 0.4712], ["C", 0.8333, 0.5, 0.4712], ["C", 0.0, 0.8333, 0.4712], ["C", 0.0, 0.3333, 0.4712], ["Si", 0.1667, 0.6667, 0.4303], ["Si", 0.3333, 0.0, 0.4303], ["Si", 0.1667, 0.1667, 0.4303], ["Si", 0.3333, 0.5, 0.4303], ["Si", 0.5, 0.8333, 0.4303], ["Si", 0.5, 0.3333, 0.4303], ["Si", 0.6667, 0.6667, 0.4303], ["Si", 0.8333, 0.0, 0.4303], ["Si", 0.6667, 0.1667, 0.4303], ["Si", 0.8333, 0.5, 0.4303], ["Si", 0.0, 0.8333, 0.4303], ["Si", 0.0, 0.3333, 0.4303], ["C", 1.0, 0.5, 0.4168], ["C", 0.1667, 0.8333, 0.4168], ["C", 0.0, 0.0, 0.4168], ["C", 0.1667, 0.3333, 0.4168], ["C", 0.3333, 0.6667, 0.4168], ["C", 0.3333, 0.1667, 0.4168], ["C", 0.5, 0.5, 0.4168], ["C", 0.6667, 0.8333, 0.4168], ["C", 0.5, 1.0, 0.4168], ["C", 0.6667, 0.3333, 0.4168], ["C", 0.8333, 0.6667, 0.4168], ["C", 0.8333, 0.1667, 0.4168], ["Si", 1.0, 0.5, 0.3757], ["Si", 0.1667, 0.8333, 0.3757], ["Si", 0.0, 0.0, 0.3757], ["Si", 0.1667, 0.3333, 0.3757], ["Si", 0.3333, 0.6667, 0.3757], ["Si", 0.3333, 0.1667, 0.3757], ["Si", 0.5, 0.5, 0.3757], ["Si", 0.6667, 0.8333, 0.3757], ["Si", 0.5, 1.0, 0.3757], ["Si", 0.6667, 0.3333, 0.3757], ["Si", 0.8333, 0.6667, 0.3757], ["Si", 0.8333, 0.1667, 0.3757], ["C", 0.1667, 0.6667, 0.3621], ["C", 0.3333, 0.0, 0.3621], ["C", 0.1667, 0.1667, 0.3621], ["C", 0.3333, 0.5, 0.3621], ["C", 0.5, 0.8333, 0.3621], ["C", 0.5, 0.3333, 0.3621], ["C", 0.6667, 0.6667, 0.3621], ["C", 0.8333, 0.0, 0.3621], ["C", 0.6667, 0.1667, 0.3621], ["C", 0.8333, 0.5, 0.3621], ["C", 0.0, 0.8333, 0.3621], ["C", 0.0, 0.3333, 0.3621], ["H", 0.1667, 0.6667, 0.3389], ["H", 0.3333, 0.0, 0.3389], ["H", 0.1667, 0.1667, 0.3389], ["H", 0.3333, 0.5, 0.3389], ["H", 0.5, 0.8333, 0.3389], ["H", 0.5, 0.3333, 0.3389], ["H", 0.6667, 0.6667, 0.3389], ["H", 0.8333, 0.0, 0.3389], ["H", 0.6667, 0.1667, 0.3389], ["H", 0.8333, 0.5, 0.3389], ["H", 0.0, 0.8333, 0.3389], ["H", 0.0, 0.3333, 0.3389], ["Si", 0.9996, 0.5012, 0.0008], ["Si", 0.1653, 0.8357, 0.0004], ["Si", 0.9997, 0.0052, 0.0007], ["Si", 0.1673, 0.3342, 0.0001], ["Si", 0.3321, 0.67, 0.0002], ["Si", 0.3268, 0.1631, 0.9978], ["Si", 0.5037, 0.5032, 0.9976], ["Si", 0.668, 0.8348, 0.0013], ["Si", 0.5003, 0.0074, 0.0014], ["Si", 0.6677, 0.3375, 0.9981], ["Si", 0.8358, 0.6728, 0.9991], ["Si", 0.8306, 0.169, 0.0007], ["C", 0.166, 0.669, 0.0136], ["C", 0.3309, 0.0005, 0.0137], ["C", 0.1664, 0.1692, 0.0139], ["C", 0.3356, 0.5035, 0.012], ["C", 0.5, 0.8362, 0.0135], ["C", 0.497, 0.3335, 0.0117], ["C", 0.6676, 0.6678, 0.0135], ["C", 0.8321, 0.0023, 0.0139], ["C", 0.6666, 0.1713, 0.0142], ["C", 0.8344, 0.5048, 0.0128], ["C", 0.0006, 0.8372, 0.0137], ["C", 0.0003, 0.3353, 0.014], ["Si", 0.1665, 0.6671, 0.0547], ["Si", 0.3327, 0.0004, 0.0546], ["Si", 0.1671, 0.1673, 0.0545], ["Si", 0.3342, 0.5004, 0.0539], ["Si", 0.5, 0.8337, 0.0546], ["Si", 0.4992, 0.3333, 0.0533], ["Si", 0.6668, 0.6662, 0.0544], ["Si", 0.8332, 0.0004, 0.0548], ["Si", 0.6666, 0.1679, 0.0547], ["Si", 0.8331, 0.5007, 0.0541], ["Si", 0.0001, 0.8338, 0.0546], ["Si", 1.0, 0.3335, 0.0547], ["C", 0.1667, 0.5, 0.0681], ["C", 0.3333, 0.8333, 0.0681], ["C", 0.1667, 1.0, 0.0681], ["C", 0.3333, 0.3333, 0.0681], ["C", 0.5, 0.6667, 0.0681], ["C", 0.5, 0.1667, 0.0681], ["C", 0.6667, 0.5, 0.0681], ["C", 0.8333, 0.8333, 0.0681], ["C", 0.6667, 1.0, 0.0681], ["C", 0.8333, 0.3333, 0.0681], ["C", 0.0, 0.6667, 0.0681], ["C", 0.0, 0.1667, 0.0681], ["Si", 0.1667, 0.5, 0.1092], ["Si", 0.3333, 0.8333, 0.1092], ["Si", 0.1667, 1.0, 0.1092], ["Si", 0.3333, 0.3333, 0.1092], ["Si", 0.5, 0.6667, 0.1092], ["Si", 0.5, 0.1667, 0.1092], ["Si", 0.6667, 0.5, 0.1092], ["Si", 0.8333, 0.8333, 0.1092], ["Si", 0.6667, 1.0, 0.1092], ["Si", 0.8333, 0.3333, 0.1092], ["Si", 0.0, 0.6667, 0.1092], ["Si", 0.0, 0.1667, 0.1092], ["C", 0.1667, 0.6667, 0.1228], ["C", 0.3333, 0.0, 0.1228], ["C", 0.1667, 0.1667, 0.1228], ["C", 0.3333, 0.5, 0.1228], ["C", 0.5, 0.8333, 0.1228], ["C", 0.5, 0.3333, 0.1228], ["C", 0.6667, 0.6667, 0.1228], ["C", 0.8333, 0.0, 0.1228], ["C", 0.6667, 0.1667, 0.1228], ["C", 0.8333, 0.5, 0.1228], ["C", 0.0, 0.8333, 0.1228], ["C", 0.0, 0.3333, 0.1228], ["Si", 0.1667, 0.6667, 0.1638], ["Si", 0.3333, 0.0, 0.1638], ["Si", 0.1667, 0.1667, 0.1638], ["Si", 0.3333, 0.5, 0.1638], ["Si", 0.5, 0.8333, 0.1638], ["Si", 0.5, 0.3333, 0.1638], ["Si", 0.6667, 0.6667, 0.1638], ["Si", 0.8333, 0.0, 0.1638], ["Si", 0.6667, 0.1667, 0.1638], ["Si", 0.8333, 0.5, 0.1638], ["Si", 0.0, 0.8333, 0.1638], ["Si", 0.0, 0.3333, 0.1638], ["C", 1.0, 0.5, 0.1773], ["C", 0.1667, 0.8333, 0.1773], ["C", 0.0, 0.0, 0.1773], ["C", 0.1667, 0.3333, 0.1773], ["C", 0.3333, 0.6667, 0.1773], ["C", 0.3333, 0.1667, 0.1773], ["C", 0.5, 0.5, 0.1773], ["C", 0.6667, 0.8333, 0.1773], ["C", 0.5, 1.0, 0.1773], ["C", 0.6667, 0.3333, 0.1773], ["C", 0.8333, 0.6667, 0.1773], ["C", 0.8333, 0.1667, 0.1773], ["Si", 1.0, 0.5, 0.2183], ["Si", 0.1667, 0.8333, 0.2183], ["Si", 0.0, 0.0, 0.2183], ["Si", 0.1667, 0.3333, 0.2183], ["Si", 0.3333, 0.6667, 0.2183], ["Si", 0.3333, 0.1667, 0.2183], ["Si", 0.5, 0.5, 0.2183], ["Si", 0.6667, 0.8333, 0.2183], ["Si", 0.5, 1.0, 0.2183], ["Si", 0.6667, 0.3333, 0.2183], ["Si", 0.8333, 0.6667, 0.2183], ["Si", 0.8333, 0.1667, 0.2183], ["C", 0.1667, 0.6667, 0.232], ["C", 0.3333, 0.0, 0.232], ["C", 0.1667, 0.1667, 0.232], ["C", 0.3333, 0.5, 0.232], ["C", 0.5, 0.8333, 0.232], ["C", 0.5, 0.3333, 0.232], ["C", 0.6667, 0.6667, 0.232], ["C", 0.8333, 0.0, 0.232], ["C", 0.6667, 0.1667, 0.232], ["C", 0.8333, 0.5, 0.232], ["C", 0.0, 0.8333, 0.232], ["C", 0.0, 0.3333, 0.232], ["H", 0.1667, 0.6667, 0.2552], ["H", 0.3333, 0.0, 0.2552], ["H", 0.1667, 0.1667, 0.2552], ["H", 0.3333, 0.5, 0.2552], ["H", 0.5, 0.8333, 0.2552], ["H", 0.5, 0.3333, 0.2552], ["H", 0.6667, 0.6667, 0.2552], ["H", 0.8333, 0.0, 0.2552], ["H", 0.6667, 0.1667, 0.2552], ["H", 0.8333, 0.5, 0.2552], ["H", 0.0, 0.8333, 0.2552], ["H", 0.0, 0.3333, 0.2552], ["O", 0.6745, 0.3419, 0.9637], ["O", 0.1872, 0.0493, 0.904], ["O", 0.3427, 0.683, 0.8527], ["Ba", 0.1061, 0.7501, 0.7292], ["Hf", 0.4682, 0.1467, 0.7153], ["Hf", 0.7909, 0.8053, 0.6587], ["O", 0.6783, 0.1805, 0.6997], ["O", 0.0563, 0.4483, 0.746], ["Hf", 0.1504, 0.1001, 0.8646], ["Ba", 0.6493, 0.1998, 0.8323], ["Hf", 0.895, 0.3207, 0.7167], ["O", 0.3309, 0.9848, 0.6826], ["O", 0.3296, 0.6882, 0.964], ["O", 0.3279, 0.6795, 0.7936], ["O", 0.8338, 0.4685, 0.7252], ["O", 0.661, 0.9068, 0.8596], ["O", 0.1392, 0.9866, 0.8305], ["O", 0.3304, 0.6747, 0.6304], ["O", 0.1082, 0.4104, 0.8023], ["Hf", 0.1976, 0.2385, 0.7221], ["Hf", 0.7935, 0.9847, 0.8971], ["O", 0.8827, 0.6666, 0.7735], ["O", 0.811, 0.9892, 0.6805], ["Ba", 0.2993, 0.1368, 0.7862], ["Ba", 0.511, 0.5594, 0.843], ["Hf", 0.9786, 0.1686, 0.6621], ["O", 0.2583, 0.0917, 0.731], ["O", 0.6609, 0.8293, 0.965], ["O", 0.5363, 0.2627, 0.7519], ["O", 0.8343, 0.1752, 0.9655], ["O", 0.0765, 0.6994, 0.8399], ["O", 0.6236, 0.8038, 0.8004], ["Hf", 0.4627, 0.8488, 0.8786], ["Hf", 0.001, 0.3143, 0.9415], ["Hf", 0.8771, 0.6325, 0.8759], ["O", 0.1681, 0.338, 0.6321], ["O", 0.6399, 0.5862, 0.7381], ["O", 0.9866, 0.8405, 0.6802], ["Hf", 0.2368, 0.4941, 0.7661], ["Ba", 0.0742, 0.431, 0.8575], ["O", 0.5022, 0.0111, 0.9658], ["O", 0.0983, 0.4864, 0.913], ["O", 0.1511, 0.8247, 0.9637], ["O", 0.6518, 0.8352, 0.7425], ["O", 0.1787, 0.8383, 0.7878], ["Hf", 0.4947, 0.6176, 0.713], ["O", 0.8686, 0.8643, 0.9154], ["O", 0.3039, 0.1355, 0.9633], ["O", 0.3502, 0.4318, 0.7381], ["Hf", 0.2911, 0.806, 0.8224], ["O", 0.0132, 0.5011, 0.9647], ["O", 0.4727, 0.3061, 0.6897], ["O", 0.4926, 0.9773, 0.736], ["O", 0.1752, 0.1678, 0.6761], ["Hf", 0.6815, 0.6676, 0.9352], ["O", 0.9749, 0.3645, 0.6754], ["Hf", 0.372, 0.3435, 0.6574], ["O", 0.2824, 0.2977, 0.8544], ["O", 0.9983, 0.0037, 0.6322], ["O", 0.2021, 0.6834, 0.6809], ["O", 0.6716, 0.8311, 0.6288], ["Hf", 0.9992, 0.7859, 0.8099], ["O", 0.404, 0.962, 0.8552], ["O", 0.4648, 0.969, 0.7991], ["Hf", 0.0646, 0.9217, 0.9359], ["O", 0.6437, 0.6509, 0.6822], ["O", 0.4945, 0.4891, 0.6289], ["O", 0.8339, 0.1267, 0.8142], ["Hf", 0.5116, 0.8602, 0.9431], ["Hf", 0.6718, 0.9912, 0.7125], ["O", 0.8269, 0.4431, 0.8632], ["O", 0.0268, 0.7233, 0.9105], ["O", 0.02, 0.5172, 0.629], ["O", 0.8339, 0.7436, 0.8437], ["Hf", 0.8057, 0.9359, 0.8267], ["O", 0.6162, 0.5255, 0.7936], ["O", 0.9375, 0.1839, 0.9075], ["O", 0.8405, 0.6932, 0.9634], ["O", 0.8021, 0.3497, 0.7866], ["O", 0.9409, 0.0452, 0.8617], ["O", 0.187, 0.8495, 0.6302], ["O", 0.5256, 0.5232, 0.9619], ["O", 0.1198, 0.2422, 0.763], ["Hf", 0.1649, 0.5185, 0.6571], ["O", 0.6189, 0.0134, 0.9095], ["O", 0.1608, 0.3306, 0.9645], ["O", 0.3377, 0.8031, 0.9146], ["O", 0.3208, 0.4762, 0.6822], ["Ba", 0.7736, 0.4744, 0.6671], ["O", 0.8559, 0.1694, 0.6299], ["Hf", 0.7177, 0.7207, 0.7722], ["Hf", 0.1477, 0.6626, 0.9348], ["Hf", 0.9329, 0.2608, 0.7812], ["O", 0.0001, 0.0079, 0.9655], ["O", 0.011, 0.2106, 0.7076], ["Hf", 0.4904, 0.8458, 0.7696], ["O", 0.3168, 0.1644, 0.6302], ["O", 0.4982, 0.986, 0.6297], ["O", 0.6435, 0.3171, 0.6292], ["O", 0.5789, 0.7592, 0.9109], ["O", 0.6964, 0.5658, 0.8999], ["O", 0.8311, 0.6826, 0.6298], ["O", 0.8098, 0.1497, 0.7453], ["Ba", 0.5011, 0.2196, 0.9268], ["Hf", 0.386, 0.8489, 0.6607], ["O", 0.5138, 0.8222, 0.6891], ["Hf", 0.1608, 0.9777, 0.659], ["Hf", 0.716, 0.4463, 0.7617], ["O", 0.901, 0.9003, 0.7924], ["O", 0.3665, 0.6763, 0.7406]]}, "structure_after_r2scan": {"lattice_angstrom": [[9.228, 5.328, 0.0], [-9.228, 5.328, 0.0], [0.0, 0.0, 46.129]], "sites_fractional": [["Si", 0.0011, 0.5006, 0.5939], ["Si", 0.17, 0.8331, 0.5939], ["Si", 0.9976, 0.9981, 0.5947], ["Si", 0.1656, 0.3317, 0.5944], ["Si", 0.3341, 0.6668, 0.5934], ["Si", 0.3325, 0.1641, 0.5936], ["Si", 0.4997, 0.4973, 0.5934], ["Si", 0.666, 0.8306, 0.5939], ["Si", 0.5019, 0.9985, 0.5946], ["Si", 0.6602, 0.328, 0.5953], ["Si", 0.8314, 0.6653, 0.5943], ["Si", 0.8348, 0.1653, 0.5949], ["C", 0.1678, 0.667, 0.5802], ["C", 0.3352, 0.9997, 0.5806], ["C", 0.1645, 0.1648, 0.5812], ["C", 0.3319, 0.4986, 0.581], ["C", 0.5002, 0.8317, 0.5805], ["C", 0.4969, 0.3304, 0.5799], ["C", 0.6657, 0.6644, 0.5802], ["C", 0.8331, 0.9982, 0.5807], ["C", 0.668, 0.165, 0.5814], ["C", 0.8318, 0.498, 0.5817], ["C", 0.0012, 0.8331, 0.5815], ["C", 0.0006, 0.3329, 0.5809], ["Si", 0.1669, 0.6669, 0.5394], ["Si", 0.3341, 0.0002, 0.5396], ["Si", 0.1659, 0.1664, 0.5397], ["Si", 0.3327, 0.4996, 0.5396], ["Si", 0.5001, 0.833, 0.5396], ["Si", 0.4995, 0.3325, 0.5395], ["Si", 0.6664, 0.666, 0.5395], ["Si", 0.8334, 0.9997, 0.5397], ["Si", 0.667, 0.1663, 0.5401], ["Si", 0.8327, 0.4994, 0.5401], ["Si", 0.0002, 0.8334, 0.5399], ["Si", 0.0, 0.3331, 0.5398], ["C", 0.1667, 0.5, 0.526], ["C", 0.3333, 0.8333, 0.526], ["C", 0.1667, 1.0, 0.526], ["C", 0.3333, 0.3333, 0.526], ["C", 0.5, 0.6667, 0.526], ["C", 0.5, 0.1667, 0.526], ["C", 0.6667, 0.5, 0.526], ["C", 0.8333, 0.8333, 0.526], ["C", 0.6667, 1.0, 0.526], ["C", 0.8333, 0.3333, 0.526], ["C", 0.0, 0.6667, 0.526], ["C", 0.0, 0.1667, 0.526], ["Si", 0.1667, 0.5, 0.4849], ["Si", 0.3333, 0.8333, 0.4849], ["Si", 0.1667, 1.0, 0.4849], ["Si", 0.3333, 0.3333, 0.4849], ["Si", 0.5, 0.6667, 0.4849], ["Si", 0.5, 0.1667, 0.4849], ["Si", 0.6667, 0.5, 0.4849], ["Si", 0.8333, 0.8333, 0.4849], ["Si", 0.6667, 1.0, 0.4849], ["Si", 0.8333, 0.3333, 0.4849], ["Si", 0.0, 0.6667, 0.4849], ["Si", 0.0, 0.1667, 0.4849], ["C", 0.1667, 0.6667, 0.4712], ["C", 0.3333, 0.0, 0.4712], ["C", 0.1667, 0.1667, 0.4712], ["C", 0.3333, 0.5, 0.4712], ["C", 0.5, 0.8333, 0.4712], ["C", 0.5, 0.3333, 0.4712], ["C", 0.6667, 0.6667, 0.4712], ["C", 0.8333, 0.0, 0.4712], ["C", 0.6667, 0.1667, 0.4712], ["C", 0.8333, 0.5, 0.4712], ["C", 0.0, 0.8333, 0.4712], ["C", 0.0, 0.3333, 0.4712], ["Si", 0.1667, 0.6667, 0.4303], ["Si", 0.3333, 0.0, 0.4303], ["Si", 0.1667, 0.1667, 0.4303], ["Si", 0.3333, 0.5, 0.4303], ["Si", 0.5, 0.8333, 0.4303], ["Si", 0.5, 0.3333, 0.4303], ["Si", 0.6667, 0.6667, 0.4303], ["Si", 0.8333, 0.0, 0.4303], ["Si", 0.6667, 0.1667, 0.4303], ["Si", 0.8333, 0.5, 0.4303], ["Si", 0.0, 0.8333, 0.4303], ["Si", 0.0, 0.3333, 0.4303], ["C", 1.0, 0.5, 0.4168], ["C", 0.1667, 0.8333, 0.4168], ["C", 0.0, 0.0, 0.4168], ["C", 0.1667, 0.3333, 0.4168], ["C", 0.3333, 0.6667, 0.4168], ["C", 0.3333, 0.1667, 0.4168], ["C", 0.5, 0.5, 0.4168], ["C", 0.6667, 0.8333, 0.4168], ["C", 0.5, 1.0, 0.4168], ["C", 0.6667, 0.3333, 0.4168], ["C", 0.8333, 0.6667, 0.4168], ["C", 0.8333, 0.1667, 0.4168], ["Si", 1.0, 0.5, 0.3757], ["Si", 0.1667, 0.8333, 0.3757], ["Si", 0.0, 0.0, 0.3757], ["Si", 0.1667, 0.3333, 0.3757], ["Si", 0.3333, 0.6667, 0.3757], ["Si", 0.3333, 0.1667, 0.3757], ["Si", 0.5, 0.5, 0.3757], ["Si", 0.6667, 0.8333, 0.3757], ["Si", 0.5, 1.0, 0.3757], ["Si", 0.6667, 0.3333, 0.3757], ["Si", 0.8333, 0.6667, 0.3757], ["Si", 0.8333, 0.1667, 0.3757], ["C", 0.1667, 0.6667, 0.3621], ["C", 0.3333, 0.0, 0.3621], ["C", 0.1667, 0.1667, 0.3621], ["C", 0.3333, 0.5, 0.3621], ["C", 0.5, 0.8333, 0.3621], ["C", 0.5, 0.3333, 0.3621], ["C", 0.6667, 0.6667, 0.3621], ["C", 0.8333, 0.0, 0.3621], ["C", 0.6667, 0.1667, 0.3621], ["C", 0.8333, 0.5, 0.3621], ["C", 0.0, 0.8333, 0.3621], ["C", 0.0, 0.3333, 0.3621], ["H", 0.1667, 0.6667, 0.3389], ["H", 0.3333, 0.0, 0.3389], ["H", 0.1667, 0.1667, 0.3389], ["H", 0.3333, 0.5, 0.3389], ["H", 0.5, 0.8333, 0.3389], ["H", 0.5, 0.3333, 0.3389], ["H", 0.6667, 0.6667, 0.3389], ["H", 0.8333, 0.0, 0.3389], ["H", 0.6667, 0.1667, 0.3389], ["H", 0.8333, 0.5, 0.3389], ["H", 0.0, 0.8333, 0.3389], ["H", 0.0, 0.3333, 0.3389], ["Si", 0.9991, 0.4984, 0.0007], ["Si", 0.1651, 0.8334, 0.0004], ["Si", 0.0008, 0.0038, 0.0005], ["Si", 0.1671, 0.3318, 0.0001], ["Si", 0.3311, 0.6673, 0.0005], ["Si", 0.3296, 0.1638, 0.9982], ["Si", 0.5024, 0.5002, 0.9983], ["Si", 0.668, 0.8325, 0.0011], ["Si", 0.5003, 0.0052, 0.0012], ["Si", 0.667, 0.3357, 0.9979], ["Si", 0.8356, 0.6712, 0.9989], ["Si", 0.8305, 0.1669, 0.0005], ["C", 0.1653, 0.6667, 0.0136], ["C", 0.3314, 0.9988, 0.0136], ["C", 0.1669, 0.1678, 0.0139], ["C", 0.3348, 0.5014, 0.0122], ["C", 0.5002, 0.8344, 0.0133], ["C", 0.4983, 0.3328, 0.0122], ["C", 0.6676, 0.6663, 0.0134], ["C", 0.8323, 0.0004, 0.0135], ["C", 0.6666, 0.1696, 0.0138], ["C", 0.8344, 0.5032, 0.0124], ["C", 0.0005, 0.8356, 0.0135], ["C", 0.9999, 0.333, 0.0139], ["Si", 0.1662, 0.6666, 0.0547], ["Si", 0.3327, 0.9999, 0.0545], ["Si", 0.167, 0.1669, 0.0545], ["Si", 0.3338, 0.4999, 0.0541], ["Si", 0.5, 0.8334, 0.0546], ["Si", 0.4995, 0.3331, 0.0536], ["Si", 0.6669, 0.666, 0.0544], ["Si", 0.8331, 0.0001, 0.0546], ["Si", 0.6666, 0.1676, 0.0545], ["Si", 0.8332, 0.5006, 0.054], ["Si", 0.0, 0.8335, 0.0545], ["Si", 0.9998, 0.333, 0.0547], ["C", 0.1667, 0.5, 0.0681], ["C", 0.3333, 0.8333, 0.0681], ["C", 0.1667, 1.0, 0.0681], ["C", 0.3333, 0.3333, 0.0681], ["C", 0.5, 0.6667, 0.0681], ["C", 0.5, 0.1667, 0.0681], ["C", 0.6667, 0.5, 0.0681], ["C", 0.8333, 0.8333, 0.0681], ["C", 0.6667, 1.0, 0.0681], ["C", 0.8333, 0.3333, 0.0681], ["C", 0.0, 0.6667, 0.0681], ["C", 0.0, 0.1667, 0.0681], ["Si", 0.1667, 0.5, 0.1092], ["Si", 0.3333, 0.8333, 0.1092], ["Si", 0.1667, 1.0, 0.1092], ["Si", 0.3333, 0.3333, 0.1092], ["Si", 0.5, 0.6667, 0.1092], ["Si", 0.5, 0.1667, 0.1092], ["Si", 0.6667, 0.5, 0.1092], ["Si", 0.8333, 0.8333, 0.1092], ["Si", 0.6667, 1.0, 0.1092], ["Si", 0.8333, 0.3333, 0.1092], ["Si", 0.0, 0.6667, 0.1092], ["Si", 0.0, 0.1667, 0.1092], ["C", 0.1667, 0.6667, 0.1228], ["C", 0.3333, 0.0, 0.1228], ["C", 0.1667, 0.1667, 0.1228], ["C", 0.3333, 0.5, 0.1228], ["C", 0.5, 0.8333, 0.1228], ["C", 0.5, 0.3333, 0.1228], ["C", 0.6667, 0.6667, 0.1228], ["C", 0.8333, 0.0, 0.1228], ["C", 0.6667, 0.1667, 0.1228], ["C", 0.8333, 0.5, 0.1228], ["C", 0.0, 0.8333, 0.1228], ["C", 0.0, 0.3333, 0.1228], ["Si", 0.1667, 0.6667, 0.1638], ["Si", 0.3333, 0.0, 0.1638], ["Si", 0.1667, 0.1667, 0.1638], ["Si", 0.3333, 0.5, 0.1638], ["Si", 0.5, 0.8333, 0.1638], ["Si", 0.5, 0.3333, 0.1638], ["Si", 0.6667, 0.6667, 0.1638], ["Si", 0.8333, 0.0, 0.1638], ["Si", 0.6667, 0.1667, 0.1638], ["Si", 0.8333, 0.5, 0.1638], ["Si", 0.0, 0.8333, 0.1638], ["Si", 0.0, 0.3333, 0.1638], ["C", 1.0, 0.5, 0.1773], ["C", 0.1667, 0.8333, 0.1773], ["C", 0.0, 0.0, 0.1773], ["C", 0.1667, 0.3333, 0.1773], ["C", 0.3333, 0.6667, 0.1773], ["C", 0.3333, 0.1667, 0.1773], ["C", 0.5, 0.5, 0.1773], ["C", 0.6667, 0.8333, 0.1773], ["C", 0.5, 1.0, 0.1773], ["C", 0.6667, 0.3333, 0.1773], ["C", 0.8333, 0.6667, 0.1773], ["C", 0.8333, 0.1667, 0.1773], ["Si", 1.0, 0.5, 0.2183], ["Si", 0.1667, 0.8333, 0.2183], ["Si", 0.0, 0.0, 0.2183], ["Si", 0.1667, 0.3333, 0.2183], ["Si", 0.3333, 0.6667, 0.2183], ["Si", 0.3333, 0.1667, 0.2183], ["Si", 0.5, 0.5, 0.2183], ["Si", 0.6667, 0.8333, 0.2183], ["Si", 0.5, 1.0, 0.2183], ["Si", 0.6667, 0.3333, 0.2183], ["Si", 0.8333, 0.6667, 0.2183], ["Si", 0.8333, 0.1667, 0.2183], ["C", 0.1667, 0.6667, 0.232], ["C", 0.3333, 0.0, 0.232], ["C", 0.1667, 0.1667, 0.232], ["C", 0.3333, 0.5, 0.232], ["C", 0.5, 0.8333, 0.232], ["C", 0.5, 0.3333, 0.232], ["C", 0.6667, 0.6667, 0.232], ["C", 0.8333, 0.0, 0.232], ["C", 0.6667, 0.1667, 0.232], ["C", 0.8333, 0.5, 0.232], ["C", 0.0, 0.8333, 0.232], ["C", 0.0, 0.3333, 0.232], ["H", 0.1667, 0.6667, 0.2552], ["H", 0.3333, 0.0, 0.2552], ["H", 0.1667, 0.1667, 0.2552], ["H", 0.3333, 0.5, 0.2552], ["H", 0.5, 0.8333, 0.2552], ["H", 0.5, 0.3333, 0.2552], ["H", 0.6667, 0.6667, 0.2552], ["H", 0.8333, 0.0, 0.2552], ["H", 0.6667, 0.1667, 0.2552], ["H", 0.8333, 0.5, 0.2552], ["H", 0.0, 0.8333, 0.2552], ["H", 0.0, 0.3333, 0.2552], ["O", 0.6728, 0.3407, 0.9634], ["O", 0.1747, 0.0239, 0.9046], ["O", 0.3409, 0.659, 0.8533], ["Ba", 0.1058, 0.7353, 0.7288], ["Hf", 0.4656, 0.1306, 0.7154], ["Hf", 0.7863, 0.7954, 0.6586], ["O", 0.6752, 0.1635, 0.7003], ["O", 0.0502, 0.4283, 0.7471], ["Hf", 0.153, 0.0749, 0.8644], ["Ba", 0.6383, 0.1714, 0.8321], ["Hf", 0.8942, 0.3036, 0.7166], ["O", 0.3285, 0.9726, 0.6824], ["O", 0.3273, 0.6829, 0.9642], ["O", 0.3252, 0.6564, 0.7943], ["O", 0.831, 0.4502, 0.7252], ["O", 0.6622, 0.8899, 0.86], ["O", 0.1376, 0.9555, 0.8313], ["O", 0.3278, 0.666, 0.6301], ["O", 0.1051, 0.3841, 0.803], ["Hf", 0.2055, 0.2299, 0.7205], ["Hf", 0.7982, 0.9822, 0.8966], ["O", 0.8787, 0.6437, 0.7736], ["O", 0.8119, 0.9808, 0.6808], ["Ba", 0.2879, 0.1182, 0.7863], ["Ba", 0.5085, 0.5356, 0.8433], ["Hf", 0.9782, 0.158, 0.6614], ["O", 0.2555, 0.0759, 0.7307], ["O", 0.6594, 0.8228, 0.9646], ["O", 0.5317, 0.2431, 0.7524], ["O", 0.8348, 0.1722, 0.9651], ["O", 0.0724, 0.6703, 0.8398], ["O", 0.6234, 0.7856, 0.8002], ["Hf", 0.4602, 0.823, 0.8795], ["Hf", 0.0021, 0.31, 0.9415], ["Hf", 0.8681, 0.6097, 0.877], ["O", 0.1682, 0.331, 0.6318], ["O", 0.6422, 0.5702, 0.7378], ["O", 0.984, 0.8304, 0.6797], ["Hf", 0.2325, 0.4721, 0.7664], ["Ba", 0.0652, 0.4109, 0.8583], ["O", 0.5023, 0.0061, 0.9654], ["O", 0.1027, 0.4814, 0.9128], ["O", 0.1483, 0.8176, 0.9637], ["O", 0.6439, 0.8131, 0.7421], ["O", 0.1738, 0.8124, 0.7879], ["Hf", 0.4941, 0.6025, 0.7133], ["O", 0.8553, 0.8511, 0.9155], ["O", 0.3135, 0.1424, 0.9638], ["O", 0.3549, 0.4192, 0.7386], ["Hf", 0.2883, 0.7831, 0.8231], ["O", 0.0126, 0.4947, 0.9645], ["O", 0.4672, 0.2918, 0.6908], ["O", 0.4886, 0.9593, 0.7364], ["O", 0.177, 0.1583, 0.6753], ["Hf", 0.6711, 0.6545, 0.9353], ["O", 0.9748, 0.3553, 0.6756], ["Hf", 0.3769, 0.334, 0.6568], ["O", 0.2999, 0.2638, 0.8518], ["O", 0.9971, 0.9979, 0.6321], ["O", 0.2014, 0.6724, 0.6806], ["O", 0.6701, 0.8263, 0.629], ["Hf", 0.9951, 0.7578, 0.8102], ["O", 0.4027, 0.9371, 0.8554], ["O", 0.4595, 0.9464, 0.7993], ["Hf", 0.0467, 0.8992, 0.9366], ["O", 0.6415, 0.6381, 0.6821], ["O", 0.4901, 0.486, 0.6287], ["O", 0.8292, 0.1035, 0.8136], ["Hf", 0.5087, 0.8521, 0.9436], ["Hf", 0.6675, 0.9738, 0.7127], ["O", 0.8187, 0.4201, 0.8645], ["O", 0.0159, 0.7046, 0.9109], ["O", 0.0188, 0.5093, 0.6291], ["O", 0.8298, 0.7207, 0.8441], ["Hf", 0.8042, 0.9151, 0.827], ["O", 0.6128, 0.5067, 0.7933], ["O", 0.9415, 0.1816, 0.9064], ["O", 0.841, 0.6936, 0.9629], ["O", 0.7977, 0.3277, 0.7863], ["O", 0.9462, 0.0316, 0.861], ["O", 0.1839, 0.8415, 0.6298], ["O", 0.5211, 0.5166, 0.9625], ["O", 0.124, 0.2289, 0.7621], ["Hf", 0.1641, 0.5076, 0.6568], ["O", 0.6203, 0.9988, 0.9091], ["O", 0.1612, 0.3281, 0.9644], ["O", 0.3359, 0.7983, 0.9146], ["O", 0.3186, 0.4599, 0.6828], ["Ba", 0.7864, 0.4703, 0.6664], ["O", 0.8552, 0.1649, 0.63], ["Hf", 0.7162, 0.7009, 0.7723], ["Hf", 0.148, 0.6553, 0.9349], ["Hf", 0.9292, 0.2405, 0.7811], ["O", 0.0019, 0.0047, 0.9651], ["O", 0.0189, 0.205, 0.7069], ["Hf", 0.4842, 0.8234, 0.7696], ["O", 0.3156, 0.1565, 0.6297], ["O", 0.4951, 0.9807, 0.6297], ["O", 0.6365, 0.3176, 0.6295], ["O", 0.5579, 0.7329, 0.9115], ["O", 0.6875, 0.5501, 0.9], ["O", 0.8285, 0.6761, 0.6297], ["O", 0.8138, 0.1294, 0.7445], ["Ba", 0.4976, 0.2046, 0.9274], ["Hf", 0.3852, 0.8392, 0.66], ["O", 0.5118, 0.8105, 0.6884], ["Hf", 0.1592, 0.9676, 0.6588], ["Hf", 0.713, 0.4266, 0.7613], ["O", 0.9031, 0.8794, 0.7932], ["O", 0.3586, 0.6567, 0.7406]]}, "definitions": "The barrier for holes is the channel's valence edge less the insulator's, and that for electrons is the insulator's conduction edge less the channel's. By our own rule, the glass's valence edge passes over one filled level for every 20 anions, which in oxides usually puts it 0.2 to 0.7 eV under the highest, and with nitrogen can put it further. Its conduction edge passes over up to as many empty levels that are spread over fewer than ten atoms.", "run_times": ["r²SCAN and HSE06 on the channel's crystal (8 atoms): 8 s on 16 vCPUs (Intel Xeon).", "melt, quench and vibrations of the glass with PET-MAD, 6 runs (98 atoms): 853 to 956 s each on 4 vCPUs (Intel Xeon).", "r²SCAN relaxation of the glass in the DFT code, 6 runs (98 atoms): 169 to 1,075 s each on 16 vCPUs (AMD EPYC, Intel Xeon).", "levels of the glass in the DFT code, once with HSE06 and twice with dielectric-dependent PBE0, 6 runs (98 atoms): 490 to 875 s each on 16 vCPUs (AMD EPYC, Intel Xeon).", "melt and quench of the insulator on the channel with PET-MAD, 10 runs (278 atoms): 714 to 2,203 s each on 16 vCPUs (AMD EPYC, Intel Xeon).", "r²SCAN relaxation of the stack in the DFT code, 10 runs (374 atoms): 234 to 487 s each on 16 vCPUs (AMD EPYC, Intel Xeon)."]}